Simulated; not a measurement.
{"formula": "Ba3MgSb2O9", "space_group": "P6_3/mmc", "property": "the electronic and static permittivities, Born charges and optical vibrations at Γ", "method": {"name": "the dielectric response, starting from the crystal as relaxed in LDA", "program": "our DFT code", "run_in": "LDA", "as_run": ["Our DFT code calculated the response to a field and the vibrations at Γ by perturbation theory in LDA, for the relaxed crystal."], "by_quantity": ["birefringence: LDA, of the electrons alone, at long wavelengths; in size", "refractive index: LDA, of the electrons alone, at long wavelengths"], "in_general": "Perturbation theory gives the electronic permittivity and, except in most magnets, the Born charges. Where it can't take the ground state's functional, another stands in. Harmonic vibrations give the ions' part. Against measurements, r²SCAN's electronic permittivity was typically 5% off (HSE06's 2%), at worst 31% high or 66% low, and the top frequency 3%. Across 120 crystals, r²SCAN's static permittivity was typically 4% off below 20, and 21% above. Our DFT code gives the electrons' response and force constants. A repeat uses VASP. Our own scripts take slopes where runs give only forces or Berry phases, impose symmetry and sum rules, find the modes, and apply Gonze and Lee's formulas."}, "notes": ["Our DFT code calculated the response to a field and the vibrations at Γ by perturbation theory in LDA, for the relaxed crystal."], "values": {"electronic_permittivity": 4.05, "static_permittivity": 18.9, "refractive_index": 2.012, "birefringence": 0.029, "lowest_optical_vibration_at_Γ_in_cm⁻¹": 36, "highest_vibration_at_Γ_without_the_longitudinal_shift_in_cm⁻¹": 780, "highest_vibration_at_Γ_with_the_longitudinal_shift_in_cm⁻¹": 780}, "structure": {"cell": {"a": 5.763, "c": 14.273}, "sites": [["Ba", "2b", 0, 0, 0.25], ["Ba", "4f", "1/3", "2/3", 0.0891], ["Mg", "2a", 0, 0, 0], ["Sb", "4f", "1/3", "2/3", 0.6508], ["O", "6h", 0.5158, 0.0316, 0.25], ["O", "12k", 0.1675, 0.335, 0.5831]], "relaxed_in": "LDA", "starting_structure": "a measured one from the Crystallography Open Database"}, "notes_on_the_results": {"notes": ["Electronic permittivity ε∞, with the ions held: 4.01 in the plane of a and b and 4.13 along c, with a mean of 4.05. Well below the gap and above the vibrations, the mean gives a refractive index of 2.012, and the birefringence is 0.029, with the higher index for a field along c.", "Born charges in e, as means over directions: Ba1 +2.73, Ba2 +2.86, Mg +2.55, Sb +4.00 (principal values +3.71, +3.71 and +4.57), O1 −2.08 (principal values −2.37, −2.12 and −1.74), O2 −2.13 (principal values −2.58, −1.90 and −1.90).", "Static permittivity, with the ions free and the cell held: 17.2 in the plane of a and b and 22.3 along c, with a mean of 18.9. Of the 14.9 that the ions add to the mean, 5.29 comes from the vibration at 125 cm⁻¹ (kinetic energy 52% Ba, 25% O and 22% Sb), 3.17 from that at 97 cm⁻¹ (56% Ba, 26% Sb and 18% O) and 1.64 from that at 281 cm⁻¹ (71% O and 27% Sb). The lowest vibration that adds 0.1 or more is at 95 cm⁻¹ (92% Ba), and adds 0.76. The polar vibrations' mean frequency, weighted by what each adds and taken over inverse squares, is 130 cm⁻¹.", "Optical vibrations at Γ, without the longitudinal shift, run from 36 to 780 cm⁻¹, and number 87. The lowest one's kinetic energy is 64% O, 20% Sb and 15% Ba, and the highest one's 95% O. With the field that a long polar wave brings, the polar vibrations reach 764 cm⁻¹ at most, so the highest frequency is still the 780 of one that isn't polar."]}, "run_times": {"this_calculation": ["Our DFT code, LDA DFPT Γ-point phonons, permittivity and Born charges with their ground state (30 atoms, 32 k-points, 32-point k-mesh for the density and further k-points of its own for the field's response): 2.6 min on 16 vCPUs (Intel Xeon)."]}}